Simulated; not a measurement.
{"formula": "Ni2InP", "space_group": "Pmmn", "property": "plasma frequency and Fermi velocity", "method": {"name": "r²SCAN", "program": "The DFT code and BoltzTraP2 26.3.1", "known_error": "In our tests on 28 metals, its plasma frequencies missed the measured ones by 13% in the median and were mostly too high, most of all in the magnets Fe and FeSn, at 1.7 and 2.6 times the measured."}, "notes": ["BoltzTraP2 interpolated the bands from 744 irreducible k-points. The sums over the Fermi surface are at 300 K, without spin–orbit coupling. The plasma frequency is Drude's, unscreened. All electrons are taken to have one mean free path λ, which isn't calculated. Correlations that make electrons heavier are left out."], "structure": {"origin_choice": 2, "cell": {"a": 3.538, "b": 5.306, "c": 6.138}, "sites": [["Ni", "4e", 0.25, 0.0103, 0.1801], ["In", "2a", 0.25, 0.25, 0.5753], ["P", "2b", 0.25, 0.75, 0.9006]], "relaxed_in": "r²SCAN", "starting_structure": "a calculated one from the Open Quantum Materials Database"}, "values": {"plasma_frequency_eV": 4.79, "rms_fermi_velocity_1e5_m_per_s": 5.67, "resistivity_times_mean_free_path_1e-16_ohm_m2": 12.7, "lowest_plasma_frequency_eV": 3.49, "highest_plasma_frequency_eV": 5.98, "resistivity_times_mean_free_path_along_best_axis_1e-16_ohm_m2": 8.7, "resistivity_times_mean_free_path_along_worst_axis_1e-16_ohm_m2": 21.8}, "ground_state": {"method": "r²SCAN", "program": "dft", "energy_above_hull_meV_per_atom": 0, "magnetic_order": "none"}, "notes_on_the_results": {"notes": ["The plasma frequency is 5.98 eV along a, 4.58 along b and 3.49 along c, with a root mean square of 4.79. On their own k-mesh, these sums have 0.39 states per eV and atom at the Fermi level.", "The resistivity times λ is 8.70 × 10⁻¹⁶ Ω m² along a, 13.1 along b and 21.8 along c, with a harmonic mean of 12.7."]}, "run_times": {"this_property": ["r²SCAN single point with band energies (8 atoms, 400 k-points, bands at 125 k-points): 18 s on 4 vCPUs (AMD EPYC).", "r²SCAN single point with band energies, 4 runs (8 atoms, 400 k-points): from 10 s (bands at 300 k-points) to 13 s (bands at 744 k-points) on 16 vCPUs (AMD EPYC), summing to 47 s.", "BoltzTraP2, band interpolation and Boltzmann transport, 3 runs (8 atoms, 8 bands): from 6 s (125 irreducible k-points) to 10 s (744 irreducible k-points) on 4 vCPUs (Intel Xeon), summing to 22 s.", "Together these used 15 vCPU-minutes."]}}